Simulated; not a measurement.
{"formula": "CuP2", "space_group": "Pna2_1", "property": "orbital make-up of the electronic states", "method": {"name": "r²SCAN, with Löwdin's projections of the states", "program": "our DFT code", "known_error": "In our tests on 61 crystals, our DFT code and VASP agreed within 0.05 eV on a centre and 1 point on a share nine times in ten, but another choice of orbitals often changes a share by 10 to 60% of itself, and typically moves a centre by 0.1 eV, or by 0.3 for an early metal's d and 0.7 for a metal's p."}, "notes": ["Our DFT code projects the states on free atoms' orbitals, made orthogonal by Löwdin's method, and our own script averages over energy, so counts and shares are approximate.", "A shell's centre is the mean energy of the middle 80% of its filled states, over all its element's atoms, and its marks are the means around their 10% and 90% points. Its count includes its share of the bonds, so a formally empty shell has one too.", "Energies are from the Fermi level, and states are counted down to −12 eV, or −17 for P 3p. A shell may have gaps between its marks, so its centre is a mean and needn't be a level. Weight in a distant band can pull a mark far out, and the centre too.", "Densities of states are of both spins, and are converged to about 5%, except beside narrow peaks and in dips. Those at the Fermi level are averaged over about 0.1 eV, so beside a steep edge they take in its tail.", "The rest of the states lies in shells that aren't named, such as most elements' outer s, or in no orbital, as between the atoms. Most metals' empty p shells aren't projected on, so their neighbours' counts and shares take in part of that weight."], "structure": {"cell": {"a": 8.258, "b": 5.155, "c": 5.002}, "sites": [["Cu", "4a", 0.1457, 0.0791, 0], ["P", "4a", 0.0006, 0.2675, 0.3357], ["P", "4a", 0.1338, 0.395, 0.6891]], "relaxed_in": "r²SCAN", "starting_structure": "a calculated one from the Open Quantum Materials Database"}, "values": {"filled_shells": {"Cu 3d": {"electrons_per_atom": 9.6, "centre_eV": -3.32, "lower_mark_eV": -4.6, "upper_mark_eV": -1.9}, "P 3p": {"electrons_per_atom": 3.6, "centre_eV": -4.2, "lower_mark_eV": -8.8, "upper_mark_eV": -1.0}}, "states_at_the_fermi_level_per_eV_per_atom": 0.34, "mean_states_per_eV_per_atom_in_ranges_from_the_fermi_level": {"−1.5 to 0 eV": 0.45, "−0.3 to 0 eV": 0.33, "0 to 0.3 eV": 0.41, "0 to 1.5 eV": 0.22}, "shares_at_the_fermi_level_percent": {"P 3p": 69, "Cu 3d": 19, "the rest": 13}, "states_at_the_fermi_level_per_eV_per_atom_of_its_element": {"Cu 3d": 0.19, "P 3p": 0.35}}, "ground_state": {"method": "r²SCAN", "program": "our DFT code", "energy_above_hull_meV_per_atom": 92, "magnetic_order": "none"}, "notes_on_the_results": {"notes": ["Within 1.5 eV of the Fermi level the density of states, per eV and atom and averaged over about 0.1 eV, is highest (0.71) at −1.25 eV. Unaveraged, it is under 0.002, as in a gap or a very light band, from about +0.98 to +1.58 eV.", "The remaining notes are on the crystal's structure and ground state.", "The crystal lies 92 meV per atom above another structure of this formula, a measured one (COD 1541349) in space group P2_1/c."]}, "run_times": {"this_property": ["Our DFT code, r²SCAN single point with density of states (12 atoms, 245 k-points, 1,352-point k-mesh for the density of states): 53 s on 16 vCPUs (Intel Xeon)."]}}